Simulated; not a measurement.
{"series": "In through openings in monolayer 1T-ZrS₂", "what_changes": "the opening", "about": "These values are gathered from the members' own records, and the series may have further members that aren't given here. A pair of members is compared in the methods that have both. The methods disagree on it if two put it in opposite orders, each by more than any stated margin, and it's otherwise too close to tell if one is within that margin. Signs are counted likewise. A percentage is null where the mean size is within the margin. Agreement between methods doesn't show that they're right.", "quantities": [{"quantity": "the barrier for one neutral atom to pass through, from where it lands on the upper face (0 where it falls into the opening; a low one can hide a deep trap, as it leaves out the energy to get away), in eV", "methods_and_checks": ["Plane-wave PAW DFT in our DFT code, on a neutral, free-standing sheet. r²SCAN+rVV10 (in TaS₂ and NbS₂, rev-vdW-DF2) relaxed the minima and paths, which the learned potential PET-MAD-S 1.6 proposed, and the other functionals are single points at its structures. The barriers are unchecked, as we found no measured one for a metal's passage through a known opening. Against related measurements, mostly on supported sheets or bulk crystals, r²SCAN+rVV10 missed two of our marks. Taking a top under the free atom's energy plus 0.3 eV as passable, it gave 4 of 5 reported outcomes (3 of them inferred with DFT's help), but not the only one that was blocked, Au at bilayer silica. For K on graphene it gave a binding 46% (0.46 eV) stronger, and a height just over 7% lower, than those on graphite, against marks of 25% and 7%. It met our marks on 6 bond lengths in graphene's holes (1.2% off on average; 4 are EXAFS fits of N-doped carbon powders) and on adatoms' sites and magnetism (5 of 6 right, but not Co's site). The search can miss a lower path or minimum. A second one, with other random starts and twice the effort, moved 5 of 58 random cases' barriers by over 0.1 eV: one down by 0.4 eV (53%), and four up by 8 to 14%. Another learned potential led DFT to a barrier over 0.1 eV lower in 2 of 27 (by 4 to 5%), and to such a deeper minimum in 1 of 28 (by 7% of its binding). Cells about twice as large moved 10 barriers by 0.05 eV on average (1.5% of their mean, but 45% of the smallest), and their binding energies by up to 7%, though the cases that depend most on the k-mesh weren't among them. In 4 cases VASP, on the same structures, differed by up to 0.02 eV in the barrier (at most 8%) and up to 0.13 eV in the binding energy (29% of that one)."], "members": [{"member": "no defect", "note": "The finer k-mesh moved r²SCAN+rVV10's barrier from 4.79 to 5.21 eV, so it probably depends on the cell's size too. On that mesh the guest leaves a band partly filled, which at this coverage costs an energy that a lone atom wouldn't pay.", "r²SCAN+rVV10": 5.21, "HSE06+rVV10": 5.19, "rev-vdW-DF2": 4.93, "RPBE": 4.77}, {"member": "one S vacancy in the upper face", "note": "The program couldn't confirm that the top is a first-order saddle.", "r²SCAN+rVV10": 3.38, "HSE06+rVV10": 3.31, "rev-vdW-DF2": 3.29, "RPBE": 3.41}, {"member": "two S vacancies, one in each face and as close as they can be", "note": "In r²SCAN+rVV10 the cell's moment is 3 μB at the upper landing and 1 at the top, so the barrier assumes that the spin changes freely on the way. ", "r²SCAN+rVV10": 1.4, "HSE06+rVV10": 1.08, "rev-vdW-DF2": 1.35, "RPBE": 1.52}], "agreement": {"margin": 0.1, "all methods": {"on_each_member's_sign": {"agree": 3, "disagree": 0}, "on_each_pair's_order": {"agree": 3, "disagree": 0}}, "HSE06+rVV10 against r²SCAN+rVV10": {"on_each_member's_sign": {"agree": 3, "disagree": 0}, "on_each_pair's_order": {"agree": 3, "disagree": 0}, "mean_difference": -0.137, "mean_absolute_difference_as_percent_of_the_mean_size": 4.1, "mean_absolute_difference_in_changes_between_members_as_percent_of_their_mean_size": 7.9}, "rev-vdW-DF2 against r²SCAN+rVV10": {"on_each_member's_sign": {"agree": 3, "disagree": 0}, "on_each_pair's_order": {"agree": 3, "disagree": 0}, "mean_difference": -0.14, "mean_absolute_difference_as_percent_of_the_mean_size": 4.2, "mean_absolute_difference_in_changes_between_members_as_percent_of_their_mean_size": 6.0}, "RPBE against r²SCAN+rVV10": {"on_each_member's_sign": {"agree": 3, "disagree": 0}, "on_each_pair's_order": {"agree": 3, "disagree": 0}, "mean_difference": -0.0967, "mean_absolute_difference_as_percent_of_the_mean_size": 5.9, "mean_absolute_difference_in_changes_between_members_as_percent_of_their_mean_size": 14.7}}}, {"quantity": "the atom's binding energy in the deepest minimum that was found at the opening with the sheet's atoms in their places, from the free atom (positive where it binds), in eV", "methods_and_checks": ["Plane-wave PAW DFT in our DFT code, on a neutral, free-standing sheet. r²SCAN+rVV10 (in TaS₂ and NbS₂, rev-vdW-DF2) relaxed the minima and paths, which the learned potential PET-MAD-S 1.6 proposed, and the other functionals are single points at its structures. The barriers are unchecked, as we found no measured one for a metal's passage through a known opening. Against related measurements, mostly on supported sheets or bulk crystals, r²SCAN+rVV10 missed two of our marks. Taking a top under the free atom's energy plus 0.3 eV as passable, it gave 4 of 5 reported outcomes (3 of them inferred with DFT's help), but not the only one that was blocked, Au at bilayer silica. For K on graphene it gave a binding 46% (0.46 eV) stronger, and a height just over 7% lower, than those on graphite, against marks of 25% and 7%. It met our marks on 6 bond lengths in graphene's holes (1.2% off on average; 4 are EXAFS fits of N-doped carbon powders) and on adatoms' sites and magnetism (5 of 6 right, but not Co's site). The search can miss a lower path or minimum. A second one, with other random starts and twice the effort, moved 5 of 58 random cases' barriers by over 0.1 eV: one down by 0.4 eV (53%), and four up by 8 to 14%. Another learned potential led DFT to a barrier over 0.1 eV lower in 2 of 27 (by 4 to 5%), and to such a deeper minimum in 1 of 28 (by 7% of its binding). Cells about twice as large moved 10 barriers by 0.05 eV on average (1.5% of their mean, but 45% of the smallest), and their binding energies by up to 7%, though the cases that depend most on the k-mesh weren't among them. In 4 cases VASP, on the same structures, differed by up to 0.02 eV in the barrier (at most 8%) and up to 0.13 eV in the binding energy (29% of that one)."], "members": [{"member": "no defect", "note": "The finer k-mesh moved r²SCAN+rVV10's barrier from 4.79 to 5.21 eV, so it probably depends on the cell's size too. On that mesh the guest leaves a band partly filled, which at this coverage costs an energy that a lone atom wouldn't pay.", "r²SCAN+rVV10": 2.48, "HSE06+rVV10": 2.42, "rev-vdW-DF2": 2.49, "RPBE": 1.99}, {"member": "one S vacancy in the upper face", "note": "In r²SCAN+rVV10 a minimum away from the opening lies 0.07 eV deeper. The program couldn't confirm that the top is a first-order saddle.", "r²SCAN+rVV10": 2.35, "HSE06+rVV10": 2.38, "rev-vdW-DF2": 2.28, "RPBE": 1.68}, {"member": "two S vacancies, one in each face and as close as they can be", "r²SCAN+rVV10": 2.31, "HSE06+rVV10": 2.31, "rev-vdW-DF2": 2.24, "RPBE": 1.7}], "agreement": {"margin": 0.1, "all methods": {"on_each_member's_sign": {"agree": 3, "disagree": 0}, "on_each_pair's_order": {"agree": 1, "disagree": 0, "too_close_to_tell": 2}}, "HSE06+rVV10 against r²SCAN+rVV10": {"on_each_member's_sign": {"agree": 3, "disagree": 0}, "on_each_pair's_order": {"agree": 1, "disagree": 0, "too_close_to_tell": 2}, "mean_difference": -0.01, "mean_absolute_difference_as_percent_of_the_mean_size": 1.3, "mean_absolute_difference_in_changes_between_members_as_percent_of_their_mean_size": 52.9}, "rev-vdW-DF2 against r²SCAN+rVV10": {"on_each_member's_sign": {"agree": 3, "disagree": 0}, "on_each_pair's_order": {"agree": 2, "disagree": 0, "too_close_to_tell": 1}, "mean_difference": -0.0433, "mean_absolute_difference_as_percent_of_the_mean_size": 2.1, "mean_absolute_difference_in_changes_between_members_as_percent_of_their_mean_size": 47.1}, "RPBE against r²SCAN+rVV10": {"on_each_member's_sign": {"agree": 3, "disagree": 0}, "on_each_pair's_order": {"agree": 2, "disagree": 0, "too_close_to_tell": 1}, "mean_difference": -0.59, "mean_absolute_difference_as_percent_of_the_mean_size": 24.8, "mean_absolute_difference_in_changes_between_members_as_percent_of_their_mean_size": 105.9}}}]}